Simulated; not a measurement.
{"film": "amorphous SiOₓ with x = 1.75", "guest": "Bi", "charge": "0", "method": "Plane-wave PAW DFT in our DFT code, at Γ, in fixed periodic cells with one added atom of the guest. Many starts were proposed by a learned potential, and r²SCAN found every structure here, with a cutoff of 330 eV, coarse grids and a held total spin. Energies are single points at those structures, with a free spin and the program's search for lower electronic states, in r²SCAN, r²SCAN+rVV10 and PBEsol at 570 eV, and in HSE06 and DD-PBE0 at 510 eV. (The cutoffs are smooth, and the program's warnings quote their upper ends, 10% higher.) Another method may prefer another site, spin or path than r²SCAN's. DD-PBE0 is PBE0 with 1/ε∞ of exact exchange, here 0.43. A full shell with a wide gap was tested for a magnetic state only in r²SCAN. There is no spin–orbit coupling, and no thermal or zero-point term. A cell's highest filled and lowest empty Kohn–Sham levels are given where they lie at the guest, shifted for its images, which can put them outside the gap.", "cells": "The film is modelled by 5 periodic cells, with no surface, which were chosen from 12 for a low energy and a wide gap. Each was built from chosen groups, with no dangling bond, by Wooten, Winer and Weaire's bond switching on our own rough springs, at a chosen 2.2 g/cm³, so its chemistry is assumed, and a deposited film has more defects. The learned potential PET-MAD-S 1.6 then relaxed each, with or without a brief anneal, and kept whichever of 30 or more local disturbances lowered it, and r²SCAN+rVV10 relaxed it to zero stress. This record uses 2 of them.", "check_against_measurements": "This film and charge haven't been checked. In the method's main check, which it missed, singly charged ions' barriers in SiO₂ and As₂Se₃ were about a quarter too low. Six looser comparisons were from 56% too low to 31% too high, and four disputed or doubtful measurements were missed by factors of 2 to 9.", "known_errors": "Cells' barriers scatter by a median 21% of their mean. A missed chain leaves a barrier too high, and a missed site too low. Searched twice as hard from another seed, 11 barriers under 2.8 eV moved by a mean of 7% (37% at worst). Higher ones are usually too high: 11 moved by a mean of 12% (39% at worst), mostly downwards. The RPA, at r²SCAN's structures, differed from 113 full shells' barriers by a mean of 4%, and VASP's r²SCAN from 14 barriers by 1%. In cells four times as large, 9 barriers at charge +1 moved by a mean of 1.4%, and 3 other saddles weren't found again. Real films have rarer and deeper traps, and other defects, than a few small cells do.", "film_alone": {"atoms_in_a_cell": {"Si": 40, "O": 70}, "density_g_per_cm3": 2.28, "r²SCAN_permittivity_at_Γ_as_a_median_of_three_cells": {"static": 4.16, "optical": 2.35}, "gap_at_Γ_eV": {"r²SCAN": 4.88, "r²SCAN+rVV10": 4.83, "PBEsol": 4.38, "HSE06": 5.78, "DD-PBE0": 8.06}}, "definitions": "A cell's barrier is the highest top on the lowest chain of hops found that takes the guest from its lowest site to a site at least 10 Å away, and counts from the lowest site. The search, in r²SCAN, pulled the guest from the low sites in many directions, ran elastic bands between some of them, converged the saddles that mattered, and relaxed to both sides of each. The other methods were run only at the first site and r²SCAN's one or two highest tops, so they can miss their own highest. It's that atom's own barrier, with no field and no other defect. The charge is the whole cell's, and the barrier has no correction for its images. The film's strain energy is that of its atoms as they stand, with the guest taken away, over the untouched film. Its lasting change compares the last site with the first, each emptied and relaxed. Two of the film's atoms count as bonded up to 0.33 Å over their covalent radii's sum, unless both are Si, Ge, B or P and they share two or more N, O or C neighbours. A bond is listed as broken or made only if their distance also changes by over 0.5 Å, and a metal's contacts with metals, Si or Ge aren't listed.", "this_charge's_mean_energy_over_the_stablest_at_mid-gap_eV": {"r²SCAN": 0.0, "HSE06": 0.0}, "mean_barrier_eV": {"r²SCAN": 2.41, "r²SCAN+rVV10": 2.38, "PBEsol": 1.98, "HSE06": 2.4, "DD-PBE0": 2.38}, "methods_spread_percent_of_r²SCAN's": 18, "methods_agree_on_the_cells'_order": true, "rates": {"about": "log₁₀ of the rate a second of such a move, from each method's mean barrier, with an assumed prefactor of 10¹³ a second, no field, and the film and the charge unchanged. An error of 0.2 eV is 1.5 powers of ten at 400 °C.", "100 °C": {"r²SCAN": -19.5, "r²SCAN+rVV10": -19.1, "PBEsol": -13.7, "HSE06": -19.4, "DD-PBE0": -19.1, "r²SCAN's_slowest_and_fastest_cells": [-25.4, -13.7]}, "400 °C": {"r²SCAN": -5.0, "r²SCAN+rVV10": -4.8, "PBEsol": -1.8, "HSE06": -5.0, "DD-PBE0": -4.8, "r²SCAN's_slowest_and_fastest_cells": [-8.3, -1.8]}}, "by_cell": {"cell 1": {"search": "7 paths that a learned potential proposed, 122 pulls and 3 bands met 9 sites and 7 converged saddles, in 4,024 force calls, until nothing was left to try.", "barrier_eV": {"r²SCAN": 2.84, "r²SCAN+rVV10": 2.84, "PBEsol": 2.34, "HSE06": 2.78, "DD-PBE0": 2.78}, "r²SCAN": {"lowest_site": {"film's_bonds_changed": "none", "neighbours_Å": "none (the nearest is O at 3.35)", "cell's_moment_μB": 3.0, "guest's_Hirshfeld_moment_μB": 2.38, "highest_filled_level": {"over_the_film's_valence_edge_eV": 1.78, "share_on_the_guest": 0.72}, "lowest_empty_level": {"over_the_film's_valence_edge_eV": 3.75, "share_on_the_guest": 0.68}, "film's_strain_energy_eV": 0.05, "atoms_within_3.6_Å_of_the_guest_xyz": "O 2.76 1.59 -1.04; O -2.50 -2.22 0.30; O 0.10 3.34 0.73; O 1.57 0.15 3.07; O -2.63 -1.12 -2.01"}, "highest_top": {"distance_from_the_lowest_site_Å": 2.9, "film's_bonds_changed_since_then": "none", "neighbours_Å": "O 2.71, Si 2.86, Si 3.11", "cell's_moment_μB": 3.0, "guest's_Hirshfeld_moment_μB": 1.9, "highest_filled_level": {"over_the_film's_valence_edge_eV": 2.48, "share_on_the_guest": 0.43}, "lowest_empty_level": {"over_the_film's_valence_edge_eV": 3.68, "share_on_the_guest": 0.6}, "film's_strain_energy_eV": 1.23, "atoms_within_3.6_Å_of_the_guest_xyz": "O 1.66 -1.93 -0.91; O 0.62 -0.29 -2.70; Si -1.04 0.25 2.65; O -0.87 -1.34 2.38; O -2.20 1.97 -0.39; O 0.39 1.04 2.81; O 0.28 3.06 -0.28; Si -2.39 1.58 1.22; Si 1.91 -1.19 -2.30; Si -1.08 2.86 -1.17; O -0.60 2.15 -2.55; O 0.47 -3.24 1.20"}, "hops": [{"top_eV": 2.84, "neighbours_at_the_top_Å": "O 2.71, Si 2.86, Si 3.11", "next_site_eV": 0.59, "neighbours_there_Å": "none (the nearest is O at 2.95)", "guest_moves_Å": 6.2, "film's_largest_move_Å": 0.3}, {"top_eV": 2.75, "neighbours_at_the_top_Å": "Si 2.96", "next_site_eV": 0.0, "neighbours_there_Å": "none (the nearest is O at 3.35)", "guest_moves_Å": 6.6, "film's_largest_move_Å": 0.3}], "film's_bonds_changed_at_the_end": "none", "lasting_change_in_the_film_eV": 0.0}}, "cell 2": {"search": "66 pulls and 0 bands met 8 sites and 2 converged saddles, in 1,505 force calls, until nothing was left to try.", "barrier_eV": {"r²SCAN": 1.98, "r²SCAN+rVV10": 1.92, "PBEsol": 1.62, "HSE06": 2.03, "DD-PBE0": 1.99}, "r²SCAN": {"lowest_site": {"film's_bonds_changed": "none", "neighbours_Å": "none (the nearest is O at 3.80)", "cell's_moment_μB": 3.0, "guest's_Hirshfeld_moment_μB": 2.6, "highest_filled_level": {"over_the_film's_valence_edge_eV": 1.4, "share_on_the_guest": 0.82}, "lowest_empty_level": {"over_the_film's_valence_edge_eV": 3.77, "share_on_the_guest": 0.73}, "film's_strain_energy_eV": 0.0, "atoms_within_3.6_Å_of_the_guest_xyz": ""}, "highest_top": {"distance_from_the_lowest_site_Å": 5.7, "film's_bonds_changed_since_then": "none", "neighbours_Å": "none (the nearest is O at 2.84)", "cell's_moment_μB": 3.0, "guest's_Hirshfeld_moment_μB": 2.2, "highest_filled_level": {"over_the_film's_valence_edge_eV": 2.76, "share_on_the_guest": 0.61}, "lowest_empty_level": {"over_the_film's_valence_edge_eV": 3.91, "share_on_the_guest": 0.68}, "film's_strain_energy_eV": 0.6, "atoms_within_3.6_Å_of_the_guest_xyz": "O 2.24 -0.34 1.70; O -2.75 0.81 0.04; O -0.23 0.83 -2.85; O 0.09 -1.48 2.86; O 2.85 -1.45 -0.66; O -2.36 -0.71 2.18; O 1.24 -1.46 -2.77; Si 3.32 -0.46 0.51; O -1.61 2.69 -1.31; Si -0.07 -0.71 -3.33; Si 1.68 -1.53 2.63; Si -3.36 -0.37 0.96; O -1.42 -1.48 -2.89; Si -2.64 2.43 -0.05"}, "hops": [{"top_eV": 1.98, "neighbours_at_the_top_Å": "none (the nearest is O at 2.84)", "next_site_eV": 0.79, "neighbours_there_Å": "none (the nearest is O at 3.06)", "guest_moves_Å": 8.4, "film's_largest_move_Å": 0.2}, {"top_eV": 1.84, "neighbours_at_the_top_Å": "none (the nearest is O at 2.91)", "next_site_eV": 0.0, "neighbours_there_Å": "none (the nearest is O at 3.80)", "guest_moves_Å": 5.2, "film's_largest_move_Å": 0.2}], "film's_bonds_changed_at_the_end": "none", "lasting_change_in_the_film_eV": 0.0}}}, "doubts": ["Some of these results are doubtful; see the notes after them."], "notes_on_the_results": {"doubts": ["At the highest top in cell 2, in r²SCAN+rVV10 and PBEsol, much of the spin lies in the film, away from the guest."]}, "run_times": ["further relaxations at one charge, in r²SCAN at the searches' cutoff, in our DFT code, 2 runs (111 atoms): 142 to 150 s each on one H100.", "a stretch of the search for hops, in r²SCAN at the searches' cutoff, in our DFT code, 3 runs (111 atoms): 17 to 527 s each on one H100.", "searches for saddles and their ends with a learned potential, and not DFT, 2 runs (111 atoms): 114 to 187 s each on one shared H100.", "saddles from proposed paths, in r²SCAN at the searches' cutoff, in our DFT code (111 atoms): 190 s on one H100.", "single points in r²SCAN, with the search for lower states, in our DFT code, 4 runs (110 to 111 atoms): 164 to 848 s each on 8 vCPUs (AMD EPYC 9755).", "single points in r²SCAN, then r²SCAN+rVV10, then PBEsol, with the search for lower states, in our DFT code, 6 runs (111 atoms): 363 to 591 s each on 8 vCPUs (AMD EPYC 9755).", "single points in HSE06, then DD-PBE0, with the search for lower states, in our DFT code, 6 runs (111 atoms): 30 to 35 s each on one H100.", "relaxations of the film with the guest taken out, in r²SCAN at the searches' cutoff, in our DFT code, 2 runs (110 atoms): 103 to 123 s each on 4 vCPUs (AMD EPYC 9755)."]}